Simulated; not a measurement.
{"formula": "B2TeO6", "space_group": "P2_1/c", "property": "refractive index and optical absorption", "method": {"name": "r²SCAN by independent particles, moved to HSE06's gap, without excitons, local fields, phonons or spin–orbit coupling", "program": "dft", "known_error": "In our tests on 54 crystals with direct gaps over 1.2 eV, it missed the refractive index measured below the gap by 3% on average, while Abbe numbers were about a quarter too high, and absorption near the edge was often only half the measured."}, "notes": ["If p, d or f levels of Te form a band edge, spin–orbit coupling mixes them, which can brighten a weak or forbidden transition, though not one that parity forbids, and can shrink the spread between polarisations.", "The remaining notes are on the crystal's structure and ground state.", "The gap in r²SCAN is typically 20 to 30% too narrow, by our tests."], "values": {"refractive_index_at_long_wavelengths": 1.62, "electronic_permittivity": 2.63, "refractive_index_at_589_nm": 1.64, "refractive_index_at_589_nm_by_polarisation": {"at 34° from c": 1.6, "along b": 1.64, "at 22° from a": 1.67}, "birefringence_at_long_wavelengths": 0.076, "birefringence_at_589_nm": 0.079, "abbe_number": 50, "onset_of_direct_absorption_at_1_per_μm_eV": 5.4, "onset_above_band_gap_eV": 0.17, "onset_of_direct_absorption_at_10_per_μm_eV": 5.97, "direct_absorption_at_589_nm_per_μm": 0, "efficiency_of_an_ideal_solar_cell_0.5_μm_thick_by_direct_absorption_percent": 0.0}, "structure": {"cell": {"a": 5.195, "b": 8.737, "c": 11.064, "beta": 101.9}, "sites": [["B", "4e", 0.0004, 0.2213, 0.1151], ["B", "4e", 0.4483, 0.6238, 0.1364], ["Te", "4e", 0.4349, 0.7083, 0.8674], ["O", "4e", 0.0789, 0.6314, 0.8612], ["O", "4e", 0.2161, 0.6235, 0.4048], ["O", "4e", 0.2493, 0.1739, 0.1156], ["O", "4e", 0.3557, 0.7441, 0.1944], ["O", "4e", 0.4395, 0.0202, 0.6846], ["O", "4e", 0.4428, 0.1507, 0.4641]], "relaxed_in": "r²SCAN", "starting_structure": "a calculated one from the Alexandria database"}, "ground_state": {"method": "r²SCAN", "program": "dft", "energy_above_hull_meV_per_atom": 114, "magnetic_order": "none"}, "notes_on_the_results": {"notes": ["Every transition is moved up by 1.22 eV, which makes the least direct gap 5.26 eV, as in HSE06. The band gap in HSE06 is 5.24 eV, and without phonons nothing is absorbed between the two.", "The transition across r²SCAN's least direct gap, at Γ, is weak: its Kane energy 2|p|²/m is 0.05 eV, as a mean over polarisations. That is summed over the 2 transitions within about 0.03 eV of the lowest. The first transition at that point whose mean Kane energy is 1 eV or more lies 0.94 eV higher.", "Some polarisation reaches 1 per μm at 5.34 eV, and at 5.70 eV all of them do, a spread of 0.36 eV. The first polarisation lies along b and the last at 44° from a, 90° apart.", "Up to 12 eV, the mean ε₂, smoothed by 0.1 eV, has peaks of 1.6 at 7.3 eV, 3.5 at 10.5 eV and 3.5 at 11.2 eV.", "The onsets share the error of HSE06's gap. In our tests on crystals other than halides to which it gave 4 to 6 eV, HSE06 missed 14 measured band gaps by 0.4 eV on average, nearly always too narrow, and 28 edges of absorption by as much, either way."]}, "run_times": {"this_property": ["HSE06 single point with band energies (36 atoms, 16 k-points, bands at 5 k-points): 31 s on 16 vCPUs (AMD EPYC).", "r²SCAN single point with independent-particle optics (36 atoms, 32 k-points, 222 bands, k·p interpolation between the k-points): 39 s on 16 vCPUs (AMD EPYC).", "r²SCAN single point with independent-particle optics (36 atoms, 32 k-points, 1 k-point for the optics, 62 empty bands): 16 s on 16 vCPUs (AMD EPYC).", "Together these used 23 vCPU-minutes."]}}